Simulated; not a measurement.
{"formula": "Ba5AcS6", "space_group": "C2/m", "property": "orbital make-up of the electronic states", "method": {"name": "r²SCAN+rVV10, with Löwdin's projections of the states", "program": "our DFT code", "known_error": "In our tests on 61 crystals, our DFT code and VASP agreed within 0.05 eV on a centre and 1 point on a share nine times in ten, but another choice of orbitals often changes a share by 10 to 60% of itself, and typically moves a centre by 0.1 eV, or by 0.3 for an early metal's d and 0.7 for a metal's p."}, "notes": ["Our DFT code projects the states on free atoms' orbitals, made orthogonal by Löwdin's method, and our own script averages over energy, so counts and shares are approximate.", "A shell's centre is the mean energy of the middle 80% of its filled states, over all its element's atoms, and its marks are the means around their 10% and 90% points. Its count includes its share of the bonds, so a formally empty shell has one too.", "Energies are from the Fermi level, and states are counted down to −12 eV, or −17 for Ba 5p, Ac 6d and S 3p. A shell may have gaps between its marks, so its centre is a mean and needn't be a level. Weight in a distant band can pull a mark far out, and the centre too.", "Densities of states are of both spins, and are converged to about 5%, except beside narrow peaks and in dips. Those at the Fermi level are averaged over about 0.1 eV, so beside a steep edge they take in its tail.", "The rest of the states lies in shells that aren't named, such as most elements' outer s, or in no orbital, as between the atoms. Most metals' empty p shells aren't projected on, so their neighbours' counts and shares take in part of that weight.", "The empty d shell of Ba is projected on for the shares, and not for the counts.", "The d shells of Ba and Ac are wide enough to take in part of the neighbours' states, so their weight in the filled states and at the Fermi level can be too high.", "The f shell of Ac is empty in the free atom, so its count is mixed in from other states, and its weight in the filled states and at the Fermi level depends much on the projection.", "These states are calculated without spin–orbit coupling, which would split Ba 5p."], "structure": {"cell": {"a": 7.748, "b": 13.413, "c": 7.74, "beta": 109.48}, "sites": [["Ba", "2a", 0, 0, 0], ["Ba", "4g", 0, 0.3307, 0], ["Ba", "4h", 0, 0.1661, 0.5], ["Ac", "2d", 0, 0.5, 0.5], ["S", "4i", 0.2613, 0, 0.7439], ["S", "8j", 0.2409, 0.3397, 0.7419]], "relaxed_in": "r²SCAN+rVV10", "starting_structure": "a calculated one from the Alexandria database"}, "values": {"filled_shells": {"Ba 5p": {"electrons_per_atom": 6.0, "centre_eV": -14.31, "lower_mark_eV": -15.0, "upper_mark_eV": -13.1}, "Ac 6d": {"electrons_per_atom": 2.0, "centre_eV": null, "lower_mark_eV": null, "upper_mark_eV": -1.0}, "Ac 5f": {"electrons_per_atom": 0.4, "centre_eV": -3.64, "lower_mark_eV": -4.3, "upper_mark_eV": -3.0}, "S 3p": {"electrons_per_atom": 5.3, "centre_eV": -3.84, "lower_mark_eV": -4.6, "upper_mark_eV": -3.3}}, "states_at_the_fermi_level_per_eV_per_atom": 0.22, "mean_states_per_eV_per_atom_in_ranges_from_the_fermi_level": {"−1.5 to 0 eV": 0.056, "−0.3 to 0 eV": 0.18, "0 to 0.3 eV": 0.26, "0 to 1.5 eV": 0.44}, "shares_at_the_fermi_level_percent": {"Ba 5d": 73, "Ac 6d": 17, "S 3p": 5, "Ac 5f": 1, "the rest": 4}, "states_at_the_fermi_level_per_eV_per_atom_of_its_element": {"Ba 5d": 0.39, "Ac 6d": 0.45, "Ac 5f": 0.034, "S 3p": 0.021}}, "ground_state": {"method": "r²SCAN+rVV10", "program": "our DFT code", "energy_above_hull_meV_per_atom": 0, "magnetic_order": "none"}, "notes_on_the_results": {"notes": ["Part of Ac 6d lies far down, among the s bands, which pull its lower mark down to −14.0 eV, and can pull its centre too, which comes out at −5.18 eV, so neither is given as a value.", "Within 1.5 eV of the Fermi level the density of states, per eV and atom and averaged over about 0.1 eV, is highest (0.64) at +1.20 eV. Unaveraged, it is under 0.002, as in a gap or a very light band, from about −3.10 to −0.60 eV.", "The remaining notes are on the crystal's structure and ground state.", "The ground state's Fermi level lies about 0.6 eV above a gap of about 2.5 eV, with 1 electron between them for every 12 atoms."]}, "run_times": {"this_property": ["Our DFT code, r²SCAN+rVV10 single point with density of states, 2 runs (12 atoms, 180 k-points, 900-point k-mesh for the density of states): 50 to 97 s each on 16 vCPUs.", "Of these, the runs added for the analysis of the shells (methods run: r²SCAN+rVV10) used 26 vCPU-minutes.", "Of these, the runs added for the analysis of the Fermi level (methods run: r²SCAN+rVV10) used 13 vCPU-minutes.", "A calculation may also rest on runs that weren't added for it."]}}